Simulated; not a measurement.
{"formula": "Y3BiO3", "space_group": "C2/m", "property": "point defect", "of": {"defect": "Bi on O's site", "site": ["O", "4i", 0.0623, 0, 0.1911]}, "method": {"name": "r²SCAN supercell at one k-point, searched from several starting structures in PBEsol, corrected for its size, and set against HSE06's band edges", "program": "VASP 6.6.1, with our DFT code for the band edges and the permittivity, and pydefect 0.10.1 for the correction"}, "notes": ["O₂ is taken as no richer than at 1000 K and 1 bar, and all else is at 0 K.", "Only the nearest neighbours are listed, so longer bonds may be left out."], "caution": "Some of these results are doubtful; see the notes after them.", "values": {"host_band_gap_eV": 0.71, "stable_charges": [0, -1], "further_charges_may_be_stable": true, "transition_levels": [{"charges": "0/-1", "above_valence_band_eV": 0.01, "below_conduction_band_eV": 0.7, "kind": "shallow acceptor"}], "formation_energy_with_fermi_level_at_valence_band_top_eV": {"0": 2.61, "-1": 2.62}, "formation_energy_with_fermi_level_in_mid_gap_eV": 2.26, "growth_for_these_energies": {"favours_the_defect": "most", "chemical_potentials_from_elements_at_0_K_eV": {"Bi": -0.93, "O": -5.57}, "in_equilibrium_with": ["the phases into which the crystal would decompose, in its place", "solid Y₂O₃ from the Materials Project", "solid Y₂BiO₂ from the Materials Project"]}, "opposite_growth": {"chemical_potentials_from_elements_at_0_K_eV": {"Bi": -2.17, "O": -6.4}, "in_equilibrium_with": ["the phases into which the crystal would decompose, in its place", "solid YBi from the Materials Project", "solid Y₂O₃ from the Materials Project", "solid Y₅Bi₃ from the Materials Project"], "adds_to_formation_energy_eV": 0.42}}, "structure": {"cell": {"a": 13.114, "b": 3.897, "c": 11.737, "beta": 118.43}, "sites": [["Y", "4i", 0.1221, 0, 0.4403], ["Y", "4i", 0.1291, 0, 0.9038], ["Y", "4i", 0.3459, 0, 0.795], ["Bi", "4i", 0.3815, 0, 0.3197], ["O", "4i", 0.0623, 0, 0.1911], ["O", "4i", 0.3108, 0, 0.5922], ["O", "4i", 0.3374, 0, 0.9857]], "relaxed_in": "r²SCAN", "starting_structure": "a guess, made by putting other elements into another crystal's structure, and relaxing or resizing it with learned potentials"}, "ground_state": {"method": "r²SCAN", "program": "our DFT code", "energy_above_hull_meV_per_atom": 36, "magnetic_order": "none"}, "notes_on_the_results": {"notes": ["Charges from +1 to −1 were calculated, in a supercell of 70 atoms whose images lie 11.7 Å apart. There, at one mean-value k-point, away from Γ, VASP relaxed ten defect structures with PBEsol, and then, with r²SCAN, the best at each charge that the defect held. A relaxation stops, often at its first step in the second functional, once it is predicted to gain under 4 meV more in the first or 8 meV in the second, and that gain is counted. One that runs out of steps may have up to 50 meV left. The size correction (after Kumagai and Oba) uses a static permittivity of 21 to 29 by axis. Of three sites it is on the one that is lowest at a charge of −1, by 0.53 and 2.00 eV in PBEsol. Its other charges were started only there, and on another site its levels may differ.", "Aligned by the mean electrostatic potential, HSE06's valence-band top lies 0.10 eV below r²SCAN's, and its conduction-band bottom 0.16 eV above r²SCAN's, whose gap is 0.45 eV with the supercell's settings. These values leave out spin–orbit coupling, which hardly changes the ground state's gap. Unless it is said below, a deep level stays put while those edges move, so its depth changes by that edge's shift.", "The level (0/−1) is shallow: no deeper state of its hole was found by a search that began in PBEsol, and a hydrogen-like model with a calculated band mass of 0.3 free-electron masses binds it by under 0.01 eV.", "At a charge of −1, it has 4 Y at 2.76 to 2.98 Å and 5 O at 3.19 to 3.32 Å, where O had 4 Y at 2.21 to 2.64 Å and 2 O at 3.40 Å (of which 1 Y is now 3.64 Å away), and lies 1.1 Å off the site.", "These energies put the crystal 36 meV per atom above its competing phases of other formulas, so it is taken as level with them, which narrows the chemical potentials' range or fixes them.", "A separate search, for the crystal's doping limits, found this defect lower, with a formation energy at the valence-band top of 3.00 eV at a charge of −2, though perhaps on another site. So a stable charge or a level may be missing or wrong here.", "The remaining notes are on the crystal's structure and ground state.", "In r²SCAN, a gap as narrow as this crystal's is often half the real one, or less."], "on_the_method": {"known_error": "This sort of defect wasn't checked systematically, but donors' levels deeper than 0.1 eV were 0.4 eV from measured ones on average, and anion vacancies' 0.6 eV; formation energies were 0.5 eV off for Schottky and Frenkel pairs, nearly all in halides, and a like calculation of neutral oxygen vacancies was 0.8 eV off."}}, "run_times": {"this_property": ["Our DFT code, r²SCAN single point (14 atoms, 36 k-points): 9 s on 4 vCPUs (AMD EPYC).", "Our DFT code, HSE06 single point with band energies, 2 runs (14 atoms, 81 k-points): 3.1 min (bands at 3 k-points) and 4.1 min (bands at 1 k-point) on 16 vCPUs (AMD EPYC).", "Our DFT code, r²SCAN single point with band energies (14 atoms, 100 k-points, bands at 4 k-points): 19 s on 4 vCPUs (AMD EPYC).", "Our DFT code, r²SCAN DFPT Γ-point phonons, permittivity and Born charges with their ground state (14 atoms, 108 k-points, 192-point k-mesh for the density and further k-points of its own for the field's response): 4.4 min on 16 vCPUs (AMD EPYC).", "pydefect, finite-size charge corrections, 9 runs: 2 to 3 s each on 4 vCPUs, summing to 22 s.", "Its runs, timed or not, include those on the perfect crystal, and any on an element, but not those behind its hull of competing phases."]}}